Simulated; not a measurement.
{"formula": "AgAu4Sn", "space_group": "C2/m", "property": "optical response and colour of a metal", "method": {"name": "r²SCAN", "program": "dft", "known_error": "In our tests on 21 metals, its reflectance near 633 nm missed the measured one by 4 percentage points in the median, but by 19 to 28 in copper, TiN and AuAl₂, and in an earlier test by 38 in VN."}, "notes": ["The spectrum is that of independent particles, without local fields or spin–orbit coupling. The free electrons' damping isn't calculated, but taken as 0.1 eV. The transitions between bands are smeared by 0.1 eV, and their lifetimes, which would smooth peaks and dips, are left out.", "A reflectance is a flat surface's at normal incidence, and the colour is that of its mirror reflection in daylight. They and ε are means over polarisations. The film is free-standing and has that mean ε, and the sunlight is AM1.5G. The sphere is far smaller than the wavelength, and a value for a range is a mean over photon energy.", "r²SCAN puts the filled d bands of Au too high, so any transitions from them begin too low, in a true metal by some tenths of an eV.", "The lowest plasmon is taken as the first energy at which ε₁ rises through zero with an ε₂ under 2, or under 5 if that zero is sharp."], "values": {"unscreened_plasma_energy_of_free_electrons_eV": 7.02, "least_unscreened_plasma_energy_over_polarisations_eV": 6.47, "polarisation_of_plasmon_and_onset": "in the direction in which the crystal conducts best", "lowest_plasmon_eV": null, "interband_onset_eV": null, "reflectance_percent": {"450 nm": 67, "550 nm": 75, "633 nm": 77, "650 nm": 78}, "permittivity_at_633_nm": {"ε1": -19, "ε2": 15}, "interband_ε2": {"0.5 eV": 75, "0.75 eV": 70, "1 eV": 49, "1.25 eV": 29, "1.5 eV": 24, "2 eV": 14, "3 eV": 6.8, "5 eV": 5.1}, "plasmonic_quality_−ε1/ε2_at_633_nm": 1.2, "colour_CIELAB": {"L*": 89, "a*": -2, "b*": 7, "C*": 7}, "sunlight_absorbed_by_an_opaque_piece_percent": 23, "daylight_through_a_10_nm_film_percent": 27, "width_of_hyperbolic_range_eV": 0.0, "absorption_of_a_small_sphere_in_water_um2_per_um3": {"400 to 700 nm": 20, "700 to 1350 nm": 2.6}, "mean_interband_ε2_from_800_to_2500_nm": 48}, "structure": {"cell": {"a": 5.058, "b": 8.977, "c": 5.091, "beta": 107.57}, "sites": [["Ag", "2a", 0, 0, 0], ["Au", "4g", 0, 0.3326, 0], ["Au", "4h", 0, 0.1645, 0.5], ["Sn", "2d", 0, 0.5, 0.5]], "relaxed_in": "r²SCAN", "starting_structure": "a calculated one from the Alexandria database"}, "ground_state": {"method": "r²SCAN", "program": "dft", "energy_above_hull_meV_per_atom": 53, "magnetic_order": "none"}, "notes_on_the_results": {"notes": ["The free electrons' plasma energy is 7.02 eV (7.3 perpendicular to the bc plane, 7.3 along b and 6.5 along c). The plasmon is given for light polarised in the direction in which the crystal conducts best. That polarisation's ε₁ first rises through zero at 9.19 eV, but with an ε₂ of 2.6 that is too damped to count as a plasmon. With such a loss a zero counts only if its width is under a fifth of its energy, and this one's width is more than that energy. That polarisation has no plasmon up to 22 eV.", "For light polarised in the direction in which the crystal conducts best, the ε₂ of the transitions between bands is already over 1 at 0.3 eV, the lowest energy that is looked at, so no onset is given.", "At 633 nm, depending on the polarisation, the reflectance runs from 74 to 81%, a contrast of 7 points.", "The absorption of a small sphere of it in water has no strong, clear peak between 0.5 and 5 eV, but rises to 84 μm² per μm³ by 5 eV. The sphere's plasmon needs ε₁ near −3.5 and a small ε₂."]}, "run_times": {"this_property": ["r²SCAN single point with independent-particle optics (6 atoms, 576 k-points, 288-point k-mesh for the optics, 89 bands, k·p interpolation between the k-points): 77 s on 4 vCPUs (AMD EPYC)."]}}